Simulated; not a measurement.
{"formula": "Ho2SiO5", "space_group": "P2_1/c", "property": "lattice thermal conductivity", "of": {"temperature_K": 600}, "method": {"name": "the phonons' Boltzmann equation with three-phonon, four-phonon and isotope scattering, and wave-like tunnelling between branches, on forces from r²SCAN", "program": "Our DFT code, phono3py 4.13 and FourPhonon 1.3, with our own scripts for the force constants", "known_error": "In our test of r²SCAN near 300 K on 7 crystals with such strongly damped phonons, it was typically a factor of 1.4 from the measured value, and mostly too low."}, "notes": ["The conductivity is a mean over directions, for the perfect lattice as it is at 0 K, whether or not that survives to this temperature.", "The force constants were fitted to the forces in 70 randomly displaced supercells, with Born charges found by perturbation theory in our DFT code with r²SCAN.", "The strongest bonds set the cubic forces' share, which says little of a loosely held atom.", "The carriers' medians are weighted by the heat that each mode carries, and that of the free path needn't be the product of the other two. These medians follow whichever modes still carry the heat, so more scattering can raise them.", "Branches are counted from the lowest at each wavevector.", "The phonons' mesh has 175 wavevectors, and a listed mode's share of the heat is that of all its equivalent wavevectors together. The modes nearest Γ also stand for the longer waves that the mesh misses, so their shares, and those of the lowest frequencies, depend on the mesh. The four-phonon rates are sampled at random, so the lifetime and share of a mode that is scattered mostly that way can be far off.", "Tunnelling between branches is in the conductivity, and is left out of the shares of the heat and of the medians.", "The 4f levels of Ho, which scatter phonons and hold heat in a real crystal, are left out.", "An element's sites are numbered in the order in which the structure lists them.", "Wavevectors q are in the reciprocal axes of the conventional cell.", "Our tests of these vibrations against measurement had no crystal with a partly filled 4f shell in the core.", "The remaining notes are on the crystal's structure and ground state.", "A real form can lie above another if it is made at high pressure or temperature. DFT can also misrank two forms, as r²SCAN puts rutile above anatase, and hcp Co above bcc.", "Ho is calculated as trivalent, with its 4f electrons held in the core, so their moment and levels are left out. Its PAW file is pslibrary's, regenerated with an added f projector that was set by agreement with VASP.", "The gap in r²SCAN is usually too narrow, but the 4f levels that are left out, above all Pr's and Tb's, can really lie inside a wide gap, and make the real one narrower still."], "caution": "Some of these results are doubtful; see the notes after them.", "values": {"conductivity_W_per_m_K": 1.6, "conductivity_by_axis_W_per_m_K": {"a": 1.4, "b": 1.8, "c": 1.8}, "principal_conductivities_W_per_m_K": [1.4, 1.8, 1.8], "isotopically_pure_conductivity_W_per_m_K": 1.6, "conductivity_in_100_nm_grains_W_per_m_K": 1.5, "conductivity_by_axis_within_one_100_nm_grain_W_per_m_K": {"a": 1.3, "b": 1.6, "c": 1.6}, "frequency_below_which_heat_is_carried_in_100_nm_grains_cm-1": {"50%": 66, "90%": 415}, "percent_of_heat_by_the_lowest_three_branches_in_100_nm_grains": 59, "lattice_thermal_diffusivity_mm2_per_s": 0.54, "isochoric_heat_capacity_MJ_per_m3_K": 3.04, "heat_carriers": {"median_free_path_nm": 6.3, "median_speed_km_per_s": 2.6, "median_lifetime_ps": 2.6, "percent_of_heat_capacity_that_carries_half_the_heat": 0.63}, "frequency_below_which_heat_is_carried_cm-1": {"50%": 58, "90%": 382}, "percent_of_heat_by_frequency_cm-1": {"0 to 100": 72, "100 to 200": 13, "200 to 300": 3, "300 to 400": 3, "400 to 500": 3, "500 to 600": 2, "over 600": 4}, "percent_of_heat_by_branch": {"1": 18, "2": 28, "3": 18, "4": 4, "5": 1, "6": 1, "7 to 96": 30}, "modes_that_carry_the_most_heat": [{"branch": 2, "at": "q = (0, 1/5, 0)", "equivalent_wavevectors": 2, "frequency_cm-1": 32, "speed_km_per_s": 3.1, "lifetime_ps": 16, "percent_of_heat": 4.4}, {"branch": 3, "at": "q = (0, 1/5, 0)", "equivalent_wavevectors": 2, "frequency_cm-1": 56, "speed_km_per_s": 5.2, "lifetime_ps": 4.3, "percent_of_heat": 3.3}, {"branch": 1, "at": "q = (1/5, 0, −1/7)", "equivalent_wavevectors": 2, "frequency_cm-1": 30, "speed_km_per_s": 3.2, "lifetime_ps": 15, "percent_of_heat": 3.2}, {"branch": 3, "at": "q = (0, 0, 1/7)", "equivalent_wavevectors": 2, "frequency_cm-1": 42, "speed_km_per_s": 5.4, "lifetime_ps": 5.2, "percent_of_heat": 2.9}, {"branch": 3, "at": "q = (1/5, 0, 0)", "equivalent_wavevectors": 2, "frequency_cm-1": 41, "speed_km_per_s": 5.0, "lifetime_ps": 5.4, "percent_of_heat": 2.7}, {"branch": 2, "at": "q = (1/5, 0, −1/7)", "equivalent_wavevectors": 2, "frequency_cm-1": 31, "speed_km_per_s": 3.2, "lifetime_ps": 12, "percent_of_heat": 2.6}, {"branch": 2, "at": "q = (1/5, 1/5, 0)", "equivalent_wavevectors": 4, "frequency_cm-1": 38, "speed_km_per_s": 2.8, "lifetime_ps": 7.4, "percent_of_heat": 2.5}, {"branch": 3, "at": "q = (0, 1/5, 1/7)", "equivalent_wavevectors": 4, "frequency_cm-1": 68, "speed_km_per_s": 4.3, "lifetime_ps": 3.1, "percent_of_heat": 2.5}], "heat_capacity_weighted_anharmonic_linewidth_percent_of_frequency": 5.1, "cubic_forces_at_classical_thermal_displacements_percent_of_harmonic": 19, "four_phonon_percent_of_heat_carrying_phonons_scattering": 18, "tunnelling_percent_of_conductivity": 41}, "structure": {"cell": {"a": 9.008, "b": 6.806, "c": 6.653, "beta": 105.77}, "sites": [["Ho", "4e", 0.0286, 0.125, 0.232], ["Ho", "4e", 0.3745, 0.139, 0.0573], ["Si", "4e", 0.2993, 0.5893, 0.0259], ["O", "4e", 0.1141, 0.1184, 0.9391], ["O", "4e", 0.1142, 0.6357, 0.9908], ["O", "4e", 0.2916, 0.0716, 0.3372], ["O", "4e", 0.3749, 0.0508, 0.7248], ["O", "4e", 0.3953, 0.7153, 0.5187]], "relaxed_in": "r²SCAN", "starting_structure": "a measured one from the Crystallography Open Database"}, "ground_state": {"method": "r²SCAN", "program": "our DFT code", "energy_above_hull_meV_per_atom": 11, "magnetic_order_without_4f_moments": "none"}, "notes_on_the_results": {"notes": ["The direction of the lowest principal value lies 5° from the normal to b and c.", "The conductivity would be 14% higher without four-phonon scattering, and unchanged in the relaxation-time approximation.", "Our own correction for the longest sound waves, which phono3py's mesh samples poorly, gives 10% of the conductivity.", "The grains' walls are taken to scatter every phonon. The conductivity in grains includes 0.67 W/(m K) of tunnelling, which was calculated again with the walls' scattering added to the modes' widths. The values by axis within one grain include tunnelling.", "Tunnelling isn't calculated again for the mean values without four-phonon scattering and with one isotope of each element, but is held at 0.67 W/(m K).", "By the fitted force constants, the lowest optical mode at Γ is 67 cm⁻¹, with 51% of its kinetic energy on Ho (50% on Ho2) and 40% on O (20% on O5 and 18% on O4); and the lowest mode of the waves that double the cell, at q = (1/2, 0, 0), is 37 cm⁻¹, moving the atoms mostly along c, with 84% of its kinetic energy on Ho (42% on Ho2 and 41% on Ho1) and 13% on O. Under 40 cm⁻¹ the fit can be off by tens of cm⁻¹, and can hide a weak instability. A mode can be low because its atoms are heavy, so these shares needn't show which atom is held most loosely.", "At 600 K its phonons are strongly damped. Heat then also shifts their frequencies, which is left out, and can change the value by a third or more.", "A separate calculation of its harmonic spectrum, by frozen waves, found no imaginary mode at its own wavevectors.", "The remaining notes are on the crystal's structure and ground state.", "The crystal lies 11 meV per atom above another structure of this formula, one built by analogy with a form of Dy₂SiO₅, in space group C2/c."]}, "run_times": {"this_property": ["Drawing of randomly displaced supercells: 4 s on 4 vCPUs (AMD EPYC).", "Our DFT code, r²SCAN single point, 74 runs: from 9 s (96 atoms, 4 k-points) to 60 s (160 atoms, 2 k-points) on 16 vCPUs, summing to 26 min.", "Our DFT code, r²SCAN DFPT permittivity and Born charges with their ground state (32 atoms, 24 k-points, 96-point k-mesh for the field's response in a reduced basis): 2.6 min on 16 vCPUs (AMD EPYC).", "phono3py and FourPhonon, phonon Boltzmann transport with three-phonon scattering and randomly sampled four-phonon processes, after a fit of force constants to given forces (32 atoms, 175 three-phonon q-points): 8.8 min on 16 vCPUs (Intel Xeon).", "Together these used 9.9 vCPU-hours."]}}